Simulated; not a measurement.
{"formula": "AgCmTe2", "space_group": "P-42_1m", "property": "magnetic ordering temperature, exchange couplings and magnons", "method": {"name": "r²SCAN+rVV10 fit to collinear orders' energies, with a classical Monte Carlo", "program": "The DFT code and UppASD 6.0.2", "known_error": "Our tests had too few crystals with such spins to give its error."}, "notes": ["The couplings are from the energies of collinear orders, with the relaxed crystal held. 16 runs were made, in cells of up to 32 atoms. The k-meshes have 15 to 48 points.", "The Curie–Weiss temperature is much rougher than an ordering temperature, and can have the wrong sign where couplings compete.", "With the same couplings, quantum spins S would have mean-field and Curie–Weiss temperatures (S + 1)/S times as large as these classical ones.", "The remaining notes are on the crystal's structure and ground state.", "Nearly all the compounds of Cm from which the hull is built are copies of like elements' compounds, so a missing competing phase is likelier than usual.", "Without spin–orbit coupling, a narrow gap in r²SCAN+rVV10 of a compound of Sb, Te, Hg or Tl can be too wide as well as too narrow.", "r²SCAN+rVV10 can choose the wrong magnetic order, or give one to a crystal that really has none."], "caution": "Some of these results are doubtful; see the notes after them.", "structure": {"cell": {"a": 7.184, "c": 4.706}, "sites": [["Ag", "2a", 0, 0, 0], ["Cm", "2c", 0, 0.5, 0.1997], ["Te", "4e", 0.2028, 0.7028, 0.7146]], "relaxed_in": "r²SCAN+rVV10", "starting_structure": "a calculated one, made by putting other elements into a structure from the Materials Project or the Crystallography Open Database, with its cell estimated from like compounds, by learned potentials and a fit to DFT's volumes"}, "values": {"neel_temperature_K": null}, "ground_state": {"method": "r²SCAN+rVV10", "program": "dft", "energy_above_hull_meV_per_atom": 12, "magnetic_order": "antiferromagnetic"}, "notes_on_the_results": {"notes": ["Because of the f moments of Cm, none of the figures below is given as a value.", "They are fitted to E = −Σ J e·e over pairs of unit vectors, so a positive J favours parallel spins. There are 7 couplings, out to 9.1 Å, which take in those of longer bonds. Of the couplings, 2 are too small to tell from none, and taken as none. The fit misses the energies by 0.22 meV per spin, where those energies span 5.5 meV per spin. So large a misfit could hide weak couplings that matter, so the results are rough. The spins are Cm 7.0 μB, by the orders' net moments. Spin–orbit coupling is left out, and the functional describes the f moments of Cm badly, so what follows may be far from the truth.", "The chief couplings in meV, each with the first atom's number of such neighbours and how their spins lie: Cm–Cm −1.44 (2 at 4.71 Å, opposed), +0.32 (4 at 5.42 Å, half opposed), +0.51 (4 at 5.81 Å, half opposed), −0.25 (4 at 7.18 Å, opposed), +0.10 (8 at 8.59 Å, parallel).", "All of one atom's couplings add up to: Cm +4.72 meV. In such a sum each counts as positive where it favours this order. In the model, parallel spins lie 2.2 meV per spin above this order, with the structure held.", "In the model this order is stable against every small turn, so no spiral, canting or other order lies lower.", "In a classical Monte Carlo (UppASD) it orders at 12 K, against 18 K in mean field. The Curie–Weiss temperature is +1.0 K for these classical spins.", "Magnons, by UppASD's linear spin-wave theory without anisotropy: their band is 1.7 meV wide, and the lowest branch's long waves travel at up to 0.59 km/s. Another branch, with little or no gap, reaches 0.92 km/s, by the same theory in our own scripts. The second is taken as the magnons' speed.", "The remaining notes are on the crystal's structure and ground state.", "Another structure of this formula, one built by analogy with a form of NdAgTe₂, in space group Pnma, lies 8 meV per atom below the crystal."]}, "run_times": {"this_property": ["r²SCAN+rVV10 single point, 9 runs (spin-polarised): from 59 s (8 atoms, 48 k-points) to 2.9 min (16 atoms, 3×3×3 k-mesh) on 4 vCPUs (Intel Xeon), summing to 19 min.", "r²SCAN+rVV10 single point, 7 runs (32 atoms, spin-polarised): from 68 s (16 k-points) to 2.8 min (15 k-points) on 16 vCPUs, summing to 13 min.", "UppASD, classical Heisenberg Monte Carlo temperature scan with the model's ground state and spin waves (4 spins and 44 couplings per cell, supercells of some thousands of spins): 19 s on 16 vCPUs (AMD EPYC).", "Together these used 4.8 vCPU-hours."]}}